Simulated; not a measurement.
{"formula": "CdTe", "space_group": "F-43m", "property": "point defect", "of": {"defect": "Se on Te's site"}, "method": {"name": "r²SCAN+rVV10 supercell at one k-point, searched from several starting structures in PBEsol, corrected for its size, and set against HSE06's band edges, with the energies of the states that are stable or nearly so from a larger supercell of 128 atoms", "program": "VASP 6.6.1, with our DFT code for the band edges and the permittivity, and pydefect 0.10.1 for the correction", "known_error": "This sort of defect wasn't checked systematically, but donors' levels deeper than 0.1 eV were 0.4 eV from measured ones on average, and anion vacancies' 0.6 eV; formation energies were 0.5 eV off for Schottky and Frenkel pairs, nearly all in halides, and a like calculation of neutral oxygen vacancies was 0.8 eV off; those tests had no larger supercell."}, "notes": ["Charges from +2 to −2 were calculated, in a supercell of 54 atoms whose images lie 13.8 Å apart. There, at one mean-value k-point, away from Γ, VASP relaxed 15 defect structures with PBEsol, and then, with r²SCAN+rVV10, the best at each charge that the defect held. A relaxation stops, often at its first step in the second functional, once it is predicted to gain under 4 meV more in the first or 8 meV in the second, and that gain is counted. One that runs out of steps may have up to 50 meV left. The size correction (after Kumagai and Oba) uses a static permittivity of 10.5.", "An electron that might trap itself beside it wasn't sought. Only the nearest neighbours are listed, so longer bonds may be left out.", "The remaining notes are on the crystal's structure and ground state.", "Without spin–orbit coupling, a narrow gap in r²SCAN+rVV10 of a compound of Sb, Te, Hg or Tl can be too wide as well as too narrow.", "With spin–orbit coupling a gap in r²SCAN+rVV10 is usually too narrow, so it needn't be nearer the real one than the gap without."], "caution": "Some of these results are doubtful; see the notes after them.", "values": {"host_band_gap_eV": 1.57, "stable_charges": [0], "transition_levels": [], "formation_energy_with_fermi_level_at_valence_band_top_eV": {"0": 0.09}, "formation_energy_with_fermi_level_in_mid_gap_eV": 0.09, "growth_for_these_energies": {"favours_the_defect": "most", "chemical_potentials_from_elements_at_0_K_eV": {"Se": -0.42, "Te": 0.0}, "in_equilibrium_with": ["solid CdSe from the Materials Project"]}}, "structure": {"cell": {"a": 6.52}, "sites": [["Cd", "4a", 0, 0, 0], ["Te", "4c", 0.25, 0.25, 0.25]], "relaxed_in": "r²SCAN+rVV10", "starting_structure": "a measured one from the Crystallography Open Database"}, "ground_state": {"method": "r²SCAN+rVV10", "program": "our DFT code", "energy_above_hull_meV_per_atom": 0, "magnetic_order": "none"}, "notes_on_the_results": {"notes": ["Aligned by the mean electrostatic potential, HSE06's valence-band top lies 0.22 eV below r²SCAN+rVV10's, and its conduction-band bottom 0.19 eV above r²SCAN+rVV10's, whose gap is 1.17 eV with the supercell's settings. These values leave out spin–orbit coupling, which narrows the ground state's gap by 0.26 eV. Unless it is said below, a deep level stays put while those edges move, so its depth changes by that edge's shift.", "With r²SCAN+rVV10, VASP also relaxed the states that are stable or nearly so in a larger supercell, of 128 atoms whose images lie 18.4 Å apart, and corrected them likewise. That changed their energies by −0.02 eV at 0. The results include those changes, while the structures and any other state's energy are the first cell's. Counting from the valence-band top, the first cell alone gave no level in the gap.", "The defect is neutral at every Fermi level, with no level in the gap.", "At a charge of 0, it has 4 Cd at 2.70 Å, where Te had 4 Cd at 2.82 Å.", "With the Fermi level at the valence-band top, the formation energy is 1.50 eV at a charge of +2. By these runs that charge is never stable, and in a larger cell the defect may not keep it."]}, "run_times": {"this_property": ["Our DFT code, r²SCAN single point, 2 runs (2 atoms): 2 s (5×5×5 k-mesh) and 3 s (8×8×8 k-mesh) on 4 vCPUs (Intel Xeon 6975P-C).", "Our DFT code, r²SCAN single point with band energies, 3 runs (2 atoms): from 3 s (7×7×7 k-mesh, bands at 4 k-points) to 5 s (5×5×5 k-mesh, bands at 2 k-points) on 4 vCPUs, summing to 12 s.", "Our DFT code, HSE06 single point (2 atoms, 6×6×6 k-mesh): 4 s on 16 vCPUs (AMD EPYC).", "Our DFT code, r²SCAN DFPT Γ-point phonons, permittivity and Born charges with their ground state (2 atoms, 7×7×7 k-mesh, 10×10×10 k-mesh for the density and further k-points of its own for the field's response): 36 s on 4 vCPUs (AMD EPYC).", "pydefect, finite-size charge corrections, 14 runs: 2 s each on 4 vCPUs, summing to 28 s.", "Its runs, timed or not, include those on the perfect crystal, and any on an element, but not those behind its hull of competing phases."]}}